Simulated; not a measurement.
{"formula": "Y2O2Se", "space_group": "P6_3/mmc", "property": "effective masses", "method": {"name": "r²SCAN without spin–orbit coupling or phonons, as the bare bands' conductivity masses, averaged over each edge's carriers at 300 K", "program": "The DFT code and BoltzTraP2 26.3.1", "known_error": "In our tests against HSE06 with spin–orbit coupling, r²SCAN's mean masses were 8% off for the electrons of 12 semiconductors and 13% off for the holes of nine, which were mostly too light."}, "notes": ["A carrier's mass is the harmonic mean over directions.", "The distance to the next band is the least at one k-point, among the states within 0.1 eV of the edge.", "The remaining notes are on the crystal's structure and ground state.", "The gap in r²SCAN is typically 20 to 30% too narrow, by our tests."], "values": {"electron_mass_mₑ": 0.66, "electron_masses_by_direction_mₑ": {"in the ab plane": 0.59, "along c": 0.83}, "electron_density_of_states_mass_mₑ": 1.0, "effective_density_of_conduction_states_at_300_K_per_cm3": 2.7e+19, "conduction_bottom_at": "K", "distance_to_the_next_conduction_band_eV": 0.39, "hole_mass_mₑ": 0.98, "hole_masses_by_direction_mₑ": {"in the ab plane": 0.71, "along c": 4.6}, "hole_density_of_states_mass_mₑ": 2.0, "effective_density_of_valence_states_at_300_K_per_cm3": 7.1e+19, "valence_top_at": "Γ", "distance_to_the_next_valence_band_eV": 0.0}, "structure": {"cell": {"a": 3.826, "c": 13.682}, "sites": [["Y", "4f", "1/3", "2/3", 0.1039], ["O", "4f", "1/3", "2/3", 0.5629], ["Se", "2b", 0, 0, 0.25]], "relaxed_in": "r²SCAN", "starting_structure": "a calculated one from the Alexandria database"}, "ground_state": {"method": "r²SCAN", "program": "dft", "energy_above_hull_meV_per_atom": 0, "magnetic_order": "none"}, "notes_on_the_results": {"notes": ["Two bands meet at the valence top."]}, "run_times": {"this_property": ["r²SCAN single point with band energies, 3 runs (10 atoms, 72 k-points): from 7 s (bands at 32 k-points) to 12 s (bands at 105 k-points) on 4 vCPUs (AMD EPYC), summing to 30 s.", "r²SCAN single point with band energies, 3 runs (10 atoms, 72 k-points): from 9 s (bands at 152 k-points) to 12 s (bands at 320 k-points) on 16 vCPUs (AMD EPYC), summing to 31 s.", "BoltzTraP2, band interpolation and Boltzmann transport (10 atoms, 6 bands, 319 irreducible k-points): 17 s on 4 vCPUs (Intel Xeon).", "Together these used 11 vCPU-minutes."]}}